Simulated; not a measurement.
{"formula": "Na5EuTaAs4", "space_group": "Cc", "property": "orbital make-up of the electronic states", "method": {"name": "r²SCAN+rVV10, with Löwdin's projections of the states", "program": "our DFT code", "known_error": "In our tests on 61 crystals, our DFT code and VASP agreed within 0.05 eV on a centre and 1 point on a share nine times in ten, but another choice of orbitals often changes a share by 10 to 60% of itself, and typically moves a centre by 0.1 eV, or by 0.3 for an early metal's d and 0.7 for a metal's p."}, "notes": ["Our DFT code projects the states on free atoms' orbitals, made orthogonal by Löwdin's method, and our own script averages over energy, so counts and shares are approximate.", "A shell's centre is the mean energy of the middle 80% of its filled states, over all its element's atoms, and its marks are the means around their 10% and 90% points. Its count includes its share of the bonds, so a formally empty shell has one too.", "Energies are from the valence-band top, and states are counted down to −12 eV, or −17 for Eu 5d, Ta 5d, As 4s and As 4p. A shell may have gaps between its marks, so its centre is a mean and needn't be a level. Weight in a distant band can pull a mark far out, and the centre too.", "The shares of the highest filled and the lowest empty state are means over any states that are degenerate with them. Those within 0.3 eV can differ, since a flatter band nearby can outweigh that state.", "The rest of the states lies in shells that aren't named, such as most elements' outer s, or in no orbital, as between the atoms. Most metals' empty p shells aren't projected on, so their neighbours' counts and shares take in part of that weight.", "The d shell of Eu is wide enough to take in part of the neighbours' states, so its weight in the filled states can be too high.", "These states are calculated without spin–orbit coupling, which would split Eu 4f and Ta 5d, and could mix or swap the make-up of the band edges.", "The remaining notes are on the crystal's structure and ground state.", "r²SCAN can make the volume of a compound of divalent Eu 5% too small.", "r²SCAN puts europium's filled 4f states too high, so the real gap may be much wider than r²SCAN's.", "The ground state's band edges weren't searched for again with spin–orbit coupling, so its gap with that may be too wide. The ground state's two gaps alone don't show whether spin–orbit coupling has inverted the bands.", "With spin–orbit coupling a gap in r²SCAN+rVV10 is usually too narrow, unless the bands are inverted, so it needn't be nearer the real one than the gap without.", "r²SCAN+rVV10 can choose the wrong magnetic order, or give one to a crystal that really has none."], "caution": "The crystal's structure or ground state is in some doubt; see the notes after the results.", "values": {"filled_shells": {"Eu 5d": {"electrons_per_atom": 1.5, "centre_eV": null, "lower_mark_eV": null, "upper_mark_eV": -1.3}, "Eu 4f": {"electrons_per_atom": 6.9, "centre_eV": -0.11, "lower_mark_eV": -0.2, "upper_mark_eV": 0.0}, "Ta 5d": {"electrons_per_atom": 3.9, "centre_eV": null, "lower_mark_eV": null, "upper_mark_eV": -2.2}, "As 4s": {"electrons_per_atom": 1.6, "centre_eV": -10.57, "lower_mark_eV": -11.1, "upper_mark_eV": -9.5}, "As 4p": {"electrons_per_atom": 4.2, "centre_eV": -2.44, "lower_mark_eV": -3.7, "upper_mark_eV": -1.3}}, "shares_within_0.3_eV_of_the_valence_band_top_percent": {"Eu 4f": 96, "As 4p": 2, "Ta 5d": 1, "Eu 5d": 1, "the rest": 1}, "shares_within_0.3_eV_of_the_conduction_band_bottom_percent": {"Eu 5d": 40, "Ta 5d": 26, "As 4p": 13, "Eu 4f": 11, "As 4s": 2, "the rest": 9}, "shares_of_the_highest_filled_state_percent": {"Eu 4f": 91, "As 4p": 8, "the rest": 1}, "shares_of_the_lowest_empty_state_percent": {"Eu 5d": 40, "Ta 5d": 23, "Eu 4f": 16, "As 4p": 10, "As 4s": 2, "the rest": 9}, "other_spins_edge_below_the_valence_band_top_eV": 1.03, "other_spins_edge_above_the_conduction_band_bottom_eV": 0.27, "top_and_bottom_have_opposite_spins": false}, "structure": {"cell": {"a": 9.416, "b": 16.378, "c": 7.407, "beta": 91.01}, "sites": [["Na", "4a", 0, 0.0328, 0], ["Na", "4a", 0.0107, 0.3609, 0.3355], ["Na", "4a", 0.2272, 0.4304, 0.8087], ["Na", "4a", 0.2876, 0.071, 0.3471], ["Na", "4a", 0.3003, 0.2663, 0.4987], ["Eu", "4a", 0.2107, 0.2365, 0.0052], ["Ta", "4a", 0.0071, 0.165, 0.6121], ["As", "4a", 0.0019, 0.3089, 0.7221], ["As", "4a", 0.0065, 0.1709, 0.2791], ["As", "4a", 0.2202, 0.0959, 0.7316], ["As", "4a", 0.287, 0.4037, 0.2044]], "relaxed_in": "r²SCAN+rVV10", "starting_structure": "a calculated one from the Alexandria database"}, "ground_state": {"method": "r²SCAN+rVV10", "program": "our DFT code", "energy_above_hull_meV_per_atom": 0, "magnetic_order": "ferromagnetic", "kind_of_order_is_decided_in_this_method": false}, "notes_on_the_results": {"notes": ["Part of Eu 5d lies far down, among the s bands, which pull its lower mark down to −10.5 eV, and can pull its centre too, which comes out at −3.67 eV, so neither is given as a value.", "Part of Ta 5d lies far down, among the s bands, which pull its lower mark down to −6.8 eV, and can pull its centre too, which comes out at −2.94 eV, so neither is given as a value.", "The remaining notes are on the crystal's structure and ground state.", "The magnetic order is undecided, since the lowest states are too close to rank with confidence.", "The gap depends on the order: in r²SCAN+rVV10 and on the same k-points, another state, with opposed spins and no net moment, has a gap that is 0.06 eV wider."]}, "run_times": {"this_property": ["Our DFT code, r²SCAN+rVV10 single point with density of states (22 atoms, 4×4×4 k-mesh, 392-point k-mesh for the density of states, spin-polarised): 9.8 min on 16 vCPUs (Intel Xeon)."]}}